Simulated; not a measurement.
{"formula": "CaWN3", "space_group": "C2/m", "property": "band gap", "method": {"name": "HSE06, without phonons or spin–orbit coupling, but for the values that name the coupling", "program": "dft", "known_error": "In our tests on 150 semiconductors to which it gave 1 to 4 eV, HSE06 missed the measured gap by 0.3 eV on average, and was up to about 1 eV too narrow in ionic ones."}, "notes": ["HSE06's band edges were sought on its k-mesh, at points where the ground state's bands lie at or near their edges, and where its own levels pointed to a narrower gap. So a place that symmetry doesn't fix is usually taken from those bands, and is only rough.", "The change that spin–orbit coupling makes to the gap is from HSE06 made self-consistent with it.", "Coordinates of k are in the reciprocal axes of the conventional cell."], "values": {"band_gap_eV": 2.36, "gap_type": "indirect", "valence_top_at": "near k = (0.47, 0.35, −0.48)", "conduction_bottom_at": "zone-boundary point k = (0.5, 0.5, 0)", "least_direct_gap_eV": 2.45, "least_direct_gap_at": "zone-boundary point k = (0.5, 0.5, 0)", "band_gap_with_spin_orbit_eV": 2.36, "least_direct_gap_with_spin_orbit_eV": 2.46}, "structure": {"cell": {"a": 12.106, "b": 3.712, "c": 6.383, "beta": 103.8}, "sites": [["Ca", "4i", 0.1237, 0, 0.3334], ["W", "4i", 0.3516, 0, 0.1374], ["N", "4i", 0.178, 0, 0.981], ["N", "4i", 0.3449, 0, 0.4119], ["N", "4i", 0.4914, 0, 0.8851]], "relaxed_in": "r²SCAN", "starting_structure": "a calculated one from the Open Quantum Materials Database"}, "ground_state": {"method": "r²SCAN", "program": "dft", "energy_above_hull_meV_per_atom": 72, "band_gap_eV": 1.7, "band_gap_with_spin_orbit_eV": 1.7, "magnetic_order": "none"}, "run_times": {"this_property": ["HSE06 single point with band energies, 2 runs (10 atoms): 9 s (36 k-points, bands at 1 k-point) and 15 s (72 k-points, bands at 4 k-points) on 16 vCPUs (AMD EPYC).", "HSE06+SOC single point with band energies (10 atoms, 36 k-points, bands at 1 k-point): 38 s on 16 vCPUs (AMD EPYC).", "Together these used 17 vCPU-minutes."]}}